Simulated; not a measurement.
{"material": "amorphous Zr₀.₆Mg₀.₄O₁.₃₇N₀.₁₅ on InGaAs₂", "family": "amorphous insulators on silicon, germanium and other cubic channels", "design": {"channel": "InGaAs2", "host": "Zr", "guest": "Mg", "share": 0.4, "nitrogen": 0.1}, "what": "one periodic stack of amorphous Zr₀.₆Mg₀.₄O₁.₃₇N₀.₁₅ and InGaAs₂(001), with two interfaces", "formula": "Ga24In24Mg24Zr36As40N10O93", "method": "A stack is periodic, with two abrupt interfaces on InGaAs₂(001), and has no native oxide, interlayer, hydrogen or fixed charge. Both of the channel's faces end in Ga and In. The insulator has just enough extra anions to take the electrons of the faces' cut bonds. The channel is an unstrained, ordered cell of eight atoms, and not a random alloy. The insulator was melted and quenched between the faces by the learned potential PET-MAD, with every mass set to 25 u, under restraints that keep the channel whole, its back bonds free of anions, the anions apart and the film unpolarised. Then r²SCAN relaxed it for up to about eight steps at one k-point, with the channel's inner planes held, and lined up the two sides by the potentials at their atoms. The insulator's edges are medians over 6 cells of the glass alone, which PET-MAD quenched and r²SCAN relaxed. They are from PBE0 with 1/ε∞ of exact exchange, in one snapshot of PET-MAD's zero-point and 300 K vibrations. The channel's edges are HSE06's at r²SCAN's lattice, with the valence edge raised as spin–orbit coupling raises r²SCAN's. The code is our DFT code, but for the channel's lattice and spin–orbit shift and the glass's ε∞, which are VASP's.", "check_against_measurements": {"summary": "This method failed its check, against internal photoemission from one group on 12 channels and photoemission from seven groups on silicon. Between channels, a change in the insulator's conduction edge over the channel's valence edge was 0.68 eV off (root mean square), where 0.5 was allowed and predicting no change gives 0.70. A change of insulator was 0.69 eV off for electrons, against 0.64, and 0.87 for holes, against 0.92. Without silica, both were about twice as far off as predicting no change. Against internal photoemission, the conduction edges of insulators other than silica lay 0.5 eV too low on silicon, on average, and 0.5 eV too high on germanium. Barriers for holes were 0.7 eV too high on average, and Al₂O₃'s and HfO₂'s on silicon 0.9 to 2.3 eV too high. Nine of the alloy channels weren't compared, SiGe among them. The channel's gap, which the barrier for electrons subtracts, is unchecked, as are the density, the permittivity and the bonds.", "properties": {}}, "caveats": ["The potential feels no long-range field, and it sets where the ions near the interface end up, and so the interface's dipole. Melting eight pairs again in r²SCAN moved their mean barriers by up to 0.7 eV, and the standard errors leave that out.", "A stack has a gap if r²SCAN gives it over 0.3 eV at its one k-point. The others are averaged in, and the mean is unsound if they are the majority.", "By our own rule, a cell is partly crystallised if its cations' strongest Bragg peak is over half a perfect crystal's. Glassy ones have 0.15 to 0.4 of it, and some lie between.", "The hybrid's gaps of these glasses can miss those of real films by about 2 eV either way. Silica's is 9.9 eV against a measured 8.9 (Afanas'ev and Stesmans, 2000)."], "this_stack": {"electron_barrier_ev": 2.188, "hole_barrier_ev": 2.423, "r2scan_gap_at_one_k_point_ev": 1.347}, "mean_of_all_stacks": {"electron_barrier_ev": 2.414, "hole_barrier_ev": 2.2, "percent_with_a_gap": 100.0}, "partly_crystallised": false, "strongest_bragg_peak_of_the_cations": 0.187, "mean_atom_of_the_channel_faces": {"bonds_to_insulator_anions": 2.125, "bonds_to_insulator_cations": 0.312, "bonds_along_the_face": 0.0, "share_with_under_four_bonds": 0.062}, "largest_force_left_ev_angstrom": 0.369, "quench_ps": 13.8, "structure_from_learned_potential": {"lattice_angstrom": [[11.782, 0.0, 0.0], [0.0, 11.782, 0.0], [0.0, 0.0, 32.652]], "sites_fractional": [["Ga", 0.0024, 0.0036, 0.4552], ["In", 0.2375, 0.2268, 0.4455], ["Ga", 0.0145, 0.4902, 0.4578], ["In", 0.2016, 0.7142, 0.4435], ["Ga", 0.5473, 0.0278, 0.4687], ["In", 0.7651, 0.2475, 0.4628], ["Ga", 0.5037, 0.4833, 0.4394], ["In", 0.7183, 0.7104, 0.4526], ["As", 0.1153, 0.3728, 0.4041], ["As", 0.4041, 0.1175, 0.4131], ["As", 0.1039, 0.8757, 0.4053], ["As", 0.3819, 0.6274, 0.404], ["As", 0.6278, 0.3552, 0.4055], ["As", 0.8829, 0.1264, 0.4081], ["As", 0.613, 0.876, 0.4146], ["As", 0.8855, 0.6141, 0.4104], ["Ga", 0.9971, 0.2479, 0.3611], ["In", 0.2557, 1.0, 0.3637], ["Ga", 0.9916, 0.7447, 0.3612], ["In", 0.2482, 0.4973, 0.3596], ["Ga", 0.4994, 0.2455, 0.3614], ["In", 0.7481, 0.9977, 0.364], ["Ga", 0.4998, 0.7565, 0.3622], ["In", 0.7507, 0.4975, 0.3613], ["As", 0.1151, 0.125, 0.3157], ["As", 0.385, 0.375, 0.3157], ["As", 0.1151, 0.625, 0.3157], ["As", 0.385, 0.875, 0.3157], ["As", 0.6151, 0.125, 0.3157], ["As", 0.885, 0.375, 0.3157], ["As", 0.6151, 0.625, 0.3157], ["As", 0.885, 0.875, 0.3157], ["Ga", 0.0, 0.0, 0.2706], ["In", 0.25, 0.25, 0.2706], ["Ga", 0.0, 0.5, 0.2706], ["In", 0.25, 0.75, 0.2706], ["Ga", 0.5, 0.0, 0.2706], ["In", 0.75, 0.25, 0.2706], ["Ga", 0.5, 0.5, 0.2706], ["In", 0.75, 0.75, 0.2706], ["As", 0.1151, 0.375, 0.2255], ["As", 0.385, 0.125, 0.2255], ["As", 0.1151, 0.875, 0.2255], ["As", 0.385, 0.625, 0.2255], ["As", 0.6151, 0.375, 0.2255], ["As", 0.885, 0.125, 0.2255], ["As", 0.6151, 0.875, 0.2255], ["As", 0.885, 0.625, 0.2255], ["Ga", 0.0, 0.25, 0.1804], ["In", 0.25, 0.0, 0.1804], ["Ga", 0.0, 0.75, 0.1804], ["In", 0.25, 0.5, 0.1804], ["Ga", 0.5, 0.25, 0.1804], ["In", 0.75, 0.0, 0.1804], ["Ga", 0.5, 0.75, 0.1804], ["In", 0.75, 0.5, 0.1804], ["As", 0.1151, 0.125, 0.1353], ["As", 0.385, 0.375, 0.1353], ["As", 0.1151, 0.625, 0.1353], ["As", 0.385, 0.875, 0.1353], ["As", 0.6151, 0.125, 0.1353], ["As", 0.885, 0.375, 0.1353], ["As", 0.6151, 0.625, 0.1353], ["As", 0.885, 0.875, 0.1353], ["Ga", 0.9971, 0.0018, 0.09], ["In", 0.253, 0.2484, 0.0911], ["Ga", 0.0036, 0.5022, 0.0917], ["In", 0.2473, 0.7491, 0.0883], ["Ga", 0.5026, 0.0058, 0.0905], ["In", 0.7534, 0.2459, 0.0871], ["Ga", 0.4976, 0.5083, 0.0901], ["In", 0.7475, 0.7535, 0.0888], ["As", 0.1293, 0.3868, 0.0488], ["As", 0.396, 0.1415, 0.0431], ["As", 0.1066, 0.8784, 0.0425], ["As", 0.3866, 0.63, 0.0417], ["As", 0.6265, 0.3984, 0.0451], ["As", 0.8927, 0.1183, 0.0401], ["As", 0.6231, 0.8952, 0.0446], ["As", 0.8992, 0.6343, 0.0455], ["Ga", 0.0244, 0.2585, 0.005], ["In", 0.2741, 0.9857, 0.0089], ["Ga", 0.9745, 0.773, 0.9935], ["In", 0.2599, 0.4926, 0.9948], ["Ga", 0.497, 0.297, 0.0009], ["In", 0.7735, 0.977, 0.9888], ["Ga", 0.4921, 0.7827, 0.0036], ["In", 0.8063, 0.4806, 0.0013], ["Zr", 0.4212, 0.4702, 0.9111], ["Mg", 0.8647, 0.8418, 0.8227], ["Zr", 0.4979, 0.072, 0.723], ["Zr", 0.1368, 0.3983, 0.6462], ["Mg", 0.3622, 0.4719, 0.7995], ["O", 0.3931, 0.1642, 0.9072], ["O", 0.0109, 0.3111, 0.5728], ["O", 0.7212, 0.7231, 0.8852], ["O", 0.4198, 0.5657, 0.8482], ["Zr", 0.5656, 0.7868, 0.756], ["N", 0.0903, 0.2307, 0.6517], ["O", 0.5147, 0.2582, 0.7062], ["O", 0.8806, 0.1809, 0.5112], ["Zr", 0.7788, 0.0557, 0.5401], ["Mg", 0.7938, 0.0716, 0.8793], ["O", 0.7101, 0.328, 0.7946], ["N", 0.7477, 0.3171, 0.6554], ["O", 0.878, 0.1219, 0.7475], ["Mg", 0.9809, 0.188, 0.6996], ["Mg", 0.8694, 0.2782, 0.7779], ["O", 0.0697, 0.7571, 0.9454], ["O", 0.6458, 0.6651, 0.7938], ["Mg", 0.0153, 0.0274, 0.7637], ["O", 0.295, 0.6927, 0.7087], ["O", 0.4997, 0.7763, 0.8672], ["Zr", 0.0546, 0.4946, 0.7515], ["O", 0.5002, 0.7334, 0.5401], ["Zr", 0.1524, 0.6619, 0.5439], ["N", 0.8177, 0.8405, 0.6921], ["Mg", 0.8554, 0.339, 0.5454], ["N", 0.7224, 0.5562, 0.6527], ["Zr", 0.9465, 0.7531, 0.7297], ["Mg", 0.9615, 0.872, 0.9154], ["O", 0.4905, 0.461, 0.6535], ["Zr", 0.9581, 0.4218, 0.9241], ["N", 0.8629, 0.0652, 0.6602], ["O", 0.962, 0.3844, 0.4937], ["O", 0.9772, 0.6648, 0.5507], ["O", 0.1952, 0.6532, 0.8554], ["O", 0.6382, 0.0649, 0.5812], ["Zr", 0.0144, 0.1588, 0.8621], ["Zr", 0.7035, 0.7333, 0.6568], ["Zr", 0.8253, 0.4418, 0.6866], ["Zr", 0.56, 0.133, 0.9164], ["O", 0.4354, 0.9045, 0.7284], ["O", 0.3737, 0.8702, 0.9792], ["Zr", 0.9933, 0.1582, 0.6055], ["O", 0.4476, 0.3324, 0.8057], ["Zr", 0.46, 0.1279, 0.5785], ["O", 0.4266, 0.9526, 0.5918], ["O", 0.5452, 0.9699, 0.9126], ["Zr", 0.0589, 0.2402, 0.5159], ["O", 0.0798, 0.0601, 0.8163], ["Zr", 0.3413, 0.7382, 0.8412], ["O", 0.4892, 0.9938, 0.5182], ["Mg", 0.564, 0.5422, 0.703], ["O", 0.7217, 0.374, 0.507], ["Zr", 0.6382, 0.4292, 0.6192], ["O", 0.8716, 0.6729, 0.8174], ["Mg", 0.0595, 0.9476, 0.5512], ["O", 0.3056, 0.5855, 0.9338], ["Zr", 0.394, 0.2849, 0.6604], ["Zr", 0.4076, 0.6287, 0.5066], ["O", 0.3032, 0.3602, 0.8846], ["O", 0.0769, 0.9978, 0.6285], ["O", 0.5475, 0.2481, 0.6191], ["O", 0.6167, 0.8134, 0.6163], ["Mg", 0.862, 0.7965, 0.5331], ["O", 0.6011, 0.2314, 0.9664], ["O", 0.9017, 0.9586, 0.5799], ["O", 0.1351, 0.541, 0.6925], ["O", 0.9993, 0.5659, 0.8834], ["O", 0.8277, 0.5539, 0.9399], ["O", 0.3909, 0.3792, 0.9681], ["O", 0.8203, 0.1875, 0.5862], ["Zr", 0.7016, 0.3245, 0.8575], ["Mg", 0.6603, 0.0532, 0.8071], ["O", 0.742, 0.0868, 0.9369], ["Zr", 0.1603, 0.9347, 0.852], ["Zr", 0.1816, 0.6969, 0.6612], ["O", 0.1035, 0.1186, 0.4699], ["N", 0.569, 0.7168, 0.7008], ["Mg", 0.4347, 0.8491, 0.9233], ["O", 0.4152, 0.2367, 0.5406], ["Mg", 0.4157, 0.7922, 0.6761], ["O", 0.8774, 0.5918, 0.7305], ["O", 0.7675, 0.6683, 0.5125], ["O", 0.9525, 0.0348, 0.8949], ["O", 0.1155, 0.6022, 0.6112], ["O", 0.5555, 0.1459, 0.7737], ["O", 0.9527, 0.3493, 0.7243], ["O", 0.863, 0.7411, 0.619], ["Zr", 0.5566, 0.3335, 0.7592], ["O", 0.7946, 0.4809, 0.5749], ["O", 0.2922, 0.4037, 0.6147], ["Zr", 0.783, 0.5415, 0.7854], ["O", 0.6552, 0.9406, 0.7592], ["O", 0.2354, 0.8579, 0.8052], ["O", 0.1049, 0.4909, 0.9512], ["O", 0.2748, 0.7359, 0.501], ["O", 0.9605, 0.4693, 0.6462], ["Mg", 0.338, 0.375, 0.5265], ["O", 0.2101, 0.474, 0.7724], ["N", 0.3003, 0.5551, 0.5489], ["O", 0.8662, 0.1992, 0.8355], ["O", 0.746, 0.945, 0.844], ["Mg", 0.2964, 0.8606, 0.5998], ["N", 0.5461, 0.5069, 0.57], ["O", 0.2885, 0.8576, 0.8852], ["O", 0.9266, 0.8859, 0.7676], ["O", 0.4526, 0.479, 0.7448], ["O", 0.5654, 0.5546, 0.9115], ["Zr", 0.9308, 0.9063, 0.6393], ["O", 0.1065, 0.601, 0.4811], ["Zr", 0.3933, 0.5425, 0.6017], ["O", 0.7241, 0.5043, 0.8471], ["O", 0.3331, 0.1571, 0.6243], ["O", 0.1502, 0.2083, 0.9721], ["Mg", 0.4189, 0.2651, 0.8571], ["O", 0.646, 0.1501, 0.861], ["O", 0.6367, 0.0607, 0.685], ["Mg", 0.8387, 0.6085, 0.8761], ["Zr", 0.7819, 0.0006, 0.7143], ["Mg", 0.2963, 0.5124, 0.7201], ["Mg", 0.0418, 0.667, 0.8286], ["Zr", 0.2279, 0.2292, 0.9187], ["Mg", 0.6401, 0.8673, 0.8811], ["Zr", 0.1417, 0.6278, 0.9148], ["O", 0.4185, 0.7385, 0.7858], ["Zr", 0.5898, 0.6263, 0.8573], ["O", 0.2066, 0.3092, 0.5012], ["O", 0.2633, 0.8877, 0.6602], ["Zr", 0.2061, 0.0614, 0.6674], ["O", 0.8139, 0.3243, 0.9029], ["O", 0.678, 0.103, 0.4868], ["O", 0.0654, 0.2965, 0.8958], ["O", 0.1615, 0.8204, 0.5684], ["O", 0.3413, 0.6975, 0.6272], ["O", 0.0862, 0.1088, 0.5564], ["Zr", 0.9181, 0.5875, 0.6017], ["O", 0.6889, 0.4622, 0.7356], ["O", 0.2664, 0.3654, 0.6899], ["O", 0.5689, 0.759, 0.9564], ["O", 0.5859, 0.5889, 0.4734], ["O", 0.7209, 0.8943, 0.5331], ["Zr", 0.5624, 0.8788, 0.5607], ["O", 0.5481, 0.3353, 0.8866], ["O", 0.9572, 0.9235, 0.5015], ["O", 0.1788, 0.0942, 0.8855], ["O", 0.1013, 0.0626, 0.7151], ["Zr", 0.7096, 0.159, 0.6345], ["Mg", 0.3026, 0.814, 0.7515], ["Zr", 0.6757, 0.5264, 0.5266], ["N", 0.9059, 0.3408, 0.9783], ["N", 0.851, 0.833, 0.9628], ["Mg", 0.7231, 0.702, 0.9457], ["O", 0.3477, 0.121, 0.7007], ["O", 0.9295, 0.4476, 0.7948], ["O", 0.02, 0.8322, 0.8583], ["Mg", 0.772, 0.2434, 0.9558], ["O", 0.0428, 0.789, 0.6796], ["O", 0.0627, 0.6639, 0.7671], ["O", 0.4067, 0.4609, 0.482]]}, "structure_after_r2scan": {"lattice_angstrom": [[11.782, 0.0, 0.0], [0.0, 11.782, 0.0], [0.0, 0.0, 32.652]], "sites_fractional": [["Ga", 0.9938, 0.0152, 0.4509], ["In", 0.2345, 0.2291, 0.4453], ["Ga", 0.0036, 0.4877, 0.4569], ["In", 0.1985, 0.7122, 0.4456], ["Ga", 0.5405, 0.016, 0.4651], ["In", 0.7505, 0.2378, 0.4574], ["Ga", 0.5051, 0.4875, 0.4375], ["In", 0.7146, 0.7289, 0.4699], ["As", 0.1121, 0.3736, 0.4037], ["As", 0.4009, 0.1193, 0.4122], ["As", 0.1017, 0.8746, 0.4068], ["As", 0.3785, 0.6297, 0.4041], ["As", 0.6243, 0.357, 0.4025], ["As", 0.8782, 0.1295, 0.4034], ["As", 0.614, 0.867, 0.4142], ["As", 0.8756, 0.6255, 0.4163], ["Ga", 0.9986, 0.2498, 0.3598], ["In", 0.2539, 0.9986, 0.3645], ["Ga", 0.9891, 0.7429, 0.3633], ["In", 0.2478, 0.4969, 0.36], ["Ga", 0.4964, 0.245, 0.3604], ["In", 0.7443, 0.9925, 0.3635], ["Ga", 0.5, 0.7544, 0.3622], ["In", 0.7549, 0.5037, 0.3634], ["As", 0.1151, 0.125, 0.3157], ["As", 0.385, 0.375, 0.3157], ["As", 0.1151, 0.625, 0.3157], ["As", 0.385, 0.875, 0.3157], ["As", 0.6151, 0.125, 0.3157], ["As", 0.885, 0.375, 0.3157], ["As", 0.6151, 0.625, 0.3157], ["As", 0.885, 0.875, 0.3157], ["Ga", 0.0, 0.0, 0.2706], ["In", 0.25, 0.25, 0.2706], ["Ga", 0.0, 0.5, 0.2706], ["In", 0.25, 0.75, 0.2706], ["Ga", 0.5, 0.0, 0.2706], ["In", 0.75, 0.25, 0.2706], ["Ga", 0.5, 0.5, 0.2706], ["In", 0.75, 0.75, 0.2706], ["As", 0.1151, 0.375, 0.2255], ["As", 0.385, 0.125, 0.2255], ["As", 0.1151, 0.875, 0.2255], ["As", 0.385, 0.625, 0.2255], ["As", 0.6151, 0.375, 0.2255], ["As", 0.885, 0.125, 0.2255], ["As", 0.6151, 0.875, 0.2255], ["As", 0.885, 0.625, 0.2255], ["Ga", 0.0, 0.25, 0.1804], ["In", 0.25, 0.0, 0.1804], ["Ga", 0.0, 0.75, 0.1804], ["In", 0.25, 0.5, 0.1804], ["Ga", 0.5, 0.25, 0.1804], ["In", 0.75, 0.0, 0.1804], ["Ga", 0.5, 0.75, 0.1804], ["In", 0.75, 0.5, 0.1804], ["As", 0.1151, 0.125, 0.1353], ["As", 0.385, 0.375, 0.1353], ["As", 0.1151, 0.625, 0.1353], ["As", 0.385, 0.875, 0.1353], ["As", 0.6151, 0.125, 0.1353], ["As", 0.885, 0.375, 0.1353], ["As", 0.6151, 0.625, 0.1353], ["As", 0.885, 0.875, 0.1353], ["Ga", 0.998, 0.9991, 0.0894], ["In", 0.2514, 0.2493, 0.0906], ["Ga", 0.0041, 0.5008, 0.091], ["In", 0.2479, 0.7476, 0.0877], ["Ga", 0.5021, 0.0049, 0.09], ["In", 0.7525, 0.2452, 0.0869], ["Ga", 0.4975, 0.5072, 0.0896], ["In", 0.7469, 0.7529, 0.0885], ["As", 0.1238, 0.3817, 0.0467], ["As", 0.3918, 0.1364, 0.0428], ["As", 0.1018, 0.8714, 0.0412], ["As", 0.3839, 0.6254, 0.0405], ["As", 0.6241, 0.3936, 0.044], ["As", 0.8872, 0.1119, 0.0398], ["As", 0.6189, 0.8904, 0.0434], ["As", 0.8936, 0.6272, 0.0444], ["Ga", 0.0183, 0.2485, 0.0039], ["In", 0.2683, 0.9811, 0.008], ["Ga", 0.9665, 0.7623, 0.9918], ["In", 0.2566, 0.4865, 0.9933], ["Ga", 0.4929, 0.288, 0.0008], ["In", 0.7678, 0.9679, 0.9873], ["Ga", 0.4878, 0.7777, 0.0016], ["In", 0.8021, 0.4712, 0.9993], ["Zr", 0.4125, 0.4537, 0.9105], ["Mg", 0.8482, 0.8209, 0.8205], ["Zr", 0.4866, 0.0527, 0.7206], ["Zr", 0.1288, 0.3815, 0.6466], ["Mg", 0.347, 0.4508, 0.8001], ["O", 0.3812, 0.1481, 0.9081], ["O", 0.9874, 0.2951, 0.571], ["O", 0.7102, 0.7074, 0.8832], ["O", 0.4086, 0.5496, 0.8466], ["Zr", 0.5524, 0.7675, 0.7526], ["N", 0.079, 0.2103, 0.65], ["O", 0.5002, 0.2367, 0.7051], ["O", 0.8704, 0.1756, 0.5043], ["Zr", 0.7931, 0.0293, 0.528], ["Mg", 0.7816, 0.0546, 0.8773], ["O", 0.6955, 0.31, 0.7933], ["N", 0.7383, 0.2883, 0.6511], ["O", 0.863, 0.0988, 0.7449], ["Mg", 0.9682, 0.1649, 0.6978], ["Mg", 0.854, 0.2553, 0.7762], ["O", 0.0594, 0.742, 0.9437], ["O", 0.6324, 0.6451, 0.7902], ["Mg", 0.0002, 0.0046, 0.7615], ["O", 0.2837, 0.6713, 0.7083], ["O", 0.4874, 0.7614, 0.8657], ["Zr", 0.0395, 0.4736, 0.7512], ["O", 0.4982, 0.7166, 0.539], ["Zr", 0.1439, 0.6291, 0.5441], ["N", 0.8063, 0.815, 0.6883], ["Mg", 0.8365, 0.3168, 0.5393], ["N", 0.7117, 0.5298, 0.65], ["Zr", 0.9324, 0.7288, 0.7278], ["Mg", 0.95, 0.8555, 0.9132], ["O", 0.476, 0.4381, 0.6529], ["Zr", 0.9511, 0.4053, 0.9219], ["N", 0.8519, 0.0399, 0.6569], ["O", 0.9567, 0.3742, 0.4908], ["O", 0.985, 0.5762, 0.5526], ["O", 0.1835, 0.6356, 0.8535], ["O", 0.6154, 0.0356, 0.5808], ["Zr", 0.0029, 0.1404, 0.8596], ["Zr", 0.6942, 0.7071, 0.6536], ["Zr", 0.81, 0.4114, 0.6853], ["Zr", 0.5501, 0.1204, 0.916], ["O", 0.4222, 0.8841, 0.7256], ["O", 0.3685, 0.8649, 0.9784], ["Zr", 0.9797, 0.1433, 0.6039], ["O", 0.4326, 0.311, 0.8051], ["Zr", 0.4451, 0.1074, 0.5762], ["O", 0.4085, 0.9265, 0.5879], ["O", 0.5332, 0.9579, 0.9104], ["Zr", 0.05, 0.2352, 0.5146], ["O", 0.0659, 0.0404, 0.8137], ["Zr", 0.3295, 0.7216, 0.8399], ["O", 0.4764, 0.9773, 0.5133], ["Mg", 0.5481, 0.5218, 0.7014], ["O", 0.7055, 0.3602, 0.5017], ["Zr", 0.6197, 0.3984, 0.6179], ["O", 0.8573, 0.6521, 0.8152], ["Mg", 0.0389, 0.9245, 0.5497], ["O", 0.2954, 0.5715, 0.9326], ["Zr", 0.3787, 0.2598, 0.6584], ["Zr", 0.401, 0.6148, 0.5068], ["O", 0.2928, 0.3436, 0.8843], ["O", 0.0624, 0.9781, 0.6235], ["O", 0.5324, 0.2243, 0.6175], ["O", 0.6485, 0.7894, 0.6034], ["Mg", 0.787, 0.7726, 0.5627], ["O", 0.5933, 0.2186, 0.9661], ["O", 0.8818, 0.9113, 0.5766], ["O", 0.1196, 0.5181, 0.694], ["O", 0.9871, 0.5493, 0.8816], ["O", 0.8178, 0.5421, 0.9384], ["O", 0.3887, 0.3735, 0.9685], ["O", 0.8085, 0.1455, 0.5795], ["Zr", 0.6898, 0.3072, 0.8561], ["Mg", 0.6463, 0.0338, 0.8056], ["O", 0.733, 0.0748, 0.9352], ["Zr", 0.1463, 0.9166, 0.8502], ["Zr", 0.1713, 0.6734, 0.661], ["O", 0.0991, 0.1221, 0.4668], ["N", 0.5567, 0.6995, 0.6957], ["Mg", 0.4213, 0.8381, 0.9217], ["O", 0.4151, 0.2171, 0.5366], ["Mg", 0.3989, 0.7736, 0.6748], ["O", 0.8633, 0.5684, 0.7289], ["O", 0.756, 0.6428, 0.5262], ["O", 0.9411, 0.0163, 0.8923], ["O", 0.139, 0.5633, 0.615], ["O", 0.5409, 0.1248, 0.7721], ["O", 0.9371, 0.3242, 0.7232], ["O", 0.8602, 0.7057, 0.6148], ["Zr", 0.5403, 0.3131, 0.7582], ["O", 0.765, 0.438, 0.5742], ["O", 0.2834, 0.3707, 0.6134], ["Zr", 0.7678, 0.5194, 0.7833], ["O", 0.6416, 0.9204, 0.7567], ["O", 0.2225, 0.84, 0.8038], ["O", 0.0961, 0.4744, 0.9484], ["O", 0.2703, 0.723, 0.5032], ["O", 0.9489, 0.4446, 0.6457], ["Mg", 0.3433, 0.3598, 0.5247], ["O", 0.1943, 0.4511, 0.773], ["N", 0.2949, 0.5327, 0.5469], ["O", 0.8528, 0.1798, 0.834], ["O", 0.7324, 0.927, 0.8423], ["Mg", 0.2784, 0.8336, 0.5976], ["N", 0.5247, 0.4806, 0.5697], ["O", 0.2749, 0.8395, 0.8838], ["O", 0.908, 0.8643, 0.7644], ["O", 0.4388, 0.4591, 0.7446], ["O", 0.5551, 0.5385, 0.9092], ["Zr", 0.9232, 0.8803, 0.6372], ["O", 0.1029, 0.5934, 0.4799], ["Zr", 0.3724, 0.518, 0.6024], ["O", 0.7092, 0.4867, 0.8453], ["O", 0.3181, 0.1322, 0.6211], ["O", 0.1415, 0.1921, 0.9713], ["Mg", 0.4073, 0.2464, 0.8569], ["O", 0.6329, 0.1334, 0.8595], ["O", 0.625, 0.0369, 0.6823], ["Mg", 0.8252, 0.5893, 0.8746], ["Zr", 0.7703, 0.9755, 0.7117], ["Mg", 0.2821, 0.49, 0.7209], ["Mg", 0.0282, 0.6494, 0.8273], ["Zr", 0.2152, 0.2115, 0.9171], ["Mg", 0.6277, 0.8513, 0.881], ["Zr", 0.131, 0.6125, 0.913], ["O", 0.4074, 0.7232, 0.7844], ["Zr", 0.5777, 0.6114, 0.8553], ["O", 0.2021, 0.3007, 0.5029], ["O", 0.2464, 0.8665, 0.6577], ["Zr", 0.1919, 0.0394, 0.6646], ["O", 0.8027, 0.3108, 0.901], ["O", 0.6751, 0.086, 0.4821], ["O", 0.0533, 0.2775, 0.8942], ["O", 0.136, 0.7902, 0.5683], ["O", 0.3348, 0.6802, 0.6264], ["O", 0.0607, 0.091, 0.5531], ["Zr", 0.8908, 0.5403, 0.5996], ["O", 0.6738, 0.4391, 0.7328], ["O", 0.2563, 0.3463, 0.6893], ["O", 0.5615, 0.7498, 0.954], ["O", 0.5837, 0.5884, 0.4742], ["O", 0.7038, 0.8716, 0.521], ["Zr", 0.5465, 0.8699, 0.5568], ["O", 0.5364, 0.3168, 0.8862], ["O", 0.9326, 0.9507, 0.498], ["O", 0.168, 0.0781, 0.8824], ["O", 0.0862, 0.0375, 0.7123], ["Zr", 0.698, 0.1261, 0.6293], ["Mg", 0.2899, 0.7962, 0.7503], ["Zr", 0.6534, 0.5037, 0.5267], ["N", 0.8982, 0.329, 0.9766], ["N", 0.8418, 0.8214, 0.9614], ["Mg", 0.7159, 0.6903, 0.9445], ["O", 0.3349, 0.0992, 0.697], ["O", 0.9131, 0.4255, 0.7934], ["O", 0.0057, 0.8129, 0.856], ["Mg", 0.7632, 0.2319, 0.9548], ["O", 0.0302, 0.765, 0.678], ["O", 0.0493, 0.6438, 0.7659], ["O", 0.411, 0.4494, 0.4798]]}, "definitions": "The barrier for holes is the channel's valence edge less the insulator's, and that for electrons is the insulator's conduction edge less the channel's. By our own rule, the glass's valence edge passes over one filled level for every 20 anions, which in oxides usually puts it 0.2 to 0.7 eV under the highest, and with nitrogen can put it further. Its conduction edge passes over up to as many empty levels that are spread over fewer than ten atoms.", "run_times": ["r²SCAN and HSE06 on the channel's crystal in our DFT code (8 atoms): 279 s on 16 vCPUs (AMD EPYC).", "melt, quench and vibrations of the glass with PET-MAD, 6 runs (109 atoms): 969 to 1,098 s each on 4 vCPUs (Intel Xeon).", "r²SCAN relaxation of the glass in our DFT code, 6 runs (109 atoms): 241 to 505 s each on 16 vCPUs (AMD EPYC, Intel Xeon).", "levels of the glass in our DFT code, once with HSE06 and twice with dielectric-dependent PBE0, 6 runs (109 atoms): 255 to 467 s each on 16 vCPUs (AMD EPYC, Intel Xeon).", "melt and quench of the insulator on the channel with PET-MAD, 10 runs (251 atoms): 549 to 1,297 s each on 16 vCPUs (AMD EPYC, Intel Xeon).", "r²SCAN relaxation of the stack in our DFT code, 10 runs (251 atoms): 328 to 954 s each on 16 vCPUs (AMD EPYC, Intel Xeon)."]}